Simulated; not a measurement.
{"formula": "Na3UGe2Se6", "space_group": "C2/m", "property": "relaxed structure and formation energy", "method": {"name": "r²SCAN+rVV10", "program": "dft", "known_error": "On compounds of Pa to Cm in our tests, with or without rVV10, it missed over 50 measured formation enthalpies by 0.07 to 0.08 eV per atom and 147 volumes by 2.2% on average. Its competing phases and elements may have used any of our builds. Put on one zero, their energies agreed within 0.13 meV per atom in nine of ten, but about one magnetic run in fifty ended in another state."}, "notes": ["A learned potential took the relaxation's first steps, and DFT finished it. No distortion of lower symmetry was looked for, except any that an order of spins or orbitals brings, so the crystal may be unstable against one.", "The values with spin–orbit coupling rest on a further run, with no atom moved and the spins started along c. All the others leave it out. With Pa to Cm we haven't tested the coupling's effect on the formation energy against measurement, and it can differ much between functionals and between programs.", "In our tests the cohesive energies of Th to Cm missed by up to 1 eV per atom.", "A label such as Na1 counts that element's sites, in the structure's order.", "The formation energy is relative to bcc Na, α-U, diamond Ge and trigonal Se.", "Our list of phases has no other structure of this formula, so none was compared.", "A partly filled 5f shell has several states in r²SCAN, and a calculation can end in one that is up to 0.1 eV per atom above the lowest, with another gap and another ranking of the magnetic orders.", "The moments on uranium are the spins alone, without the orbital moment, which opposes the spin and is usually as large or larger. The real moments on uranium, and their order, may be quite different, or they may vanish.", "Uranium has no stable isotope, so this crystal is radioactive.", "Its gap is called direct or indirect in the zone of the magnetic cell, which is twice as large as the crystal's primitive cell and folds its bands. r²SCAN puts the filled 5f levels of uranium too high and the empty ones too low, so the real gap may be much wider than r²SCAN's.", "r²SCAN+rVV10 can choose the wrong magnetic order, or give one to a crystal that really has none."], "structure": {"cell": {"a": 7.078, "b": 12.259, "c": 7.118, "beta": 109.33}, "sites": [["Na", "2a", 0, 0, 0], ["Na", "4g", 0, 0.3289, 0], ["U", "2d", 0, 0.5, 0.5], ["Ge", "4h", 0, 0.1653, 0.5], ["Se", "4i", 0.2483, 0, 0.7244], ["Se", "8j", 0.2382, 0.3368, 0.7247]], "relaxed_in": "r²SCAN+rVV10", "before_relaxation": {"source": "a calculated one from the Alexandria database", "space_group": "C2/m", "cell": {"a": 7.151, "b": 12.393, "c": 7.242, "beta": 109.23}, "sites": [["Na", "2a", 0, 0, 0], ["Na", "4g", 0, 0.3291, 0], ["U", "2d", 0, 0.5, 0.5], ["Ge", "4h", 0, 0.1655, 0.5], ["Se", "4i", 0.2484, 0, 0.7206], ["Se", "8j", 0.2364, 0.3376, 0.7213]]}}, "values": {"formation_energy_eV_per_atom": -1.017, "energy_above_hull_meV_per_atom": 40, "cohesive_energy_eV_per_atom": 3.83, "band_gap_eV": 0.95, "gap_is_direct": false, "least_direct_gap_eV": 1.02, "density_g_per_cm3": 5.28, "volume_Å3_per_atom": 24.29, "magnetic_order": "antiferromagnetic", "kind_of_order_is_decided_in_this_method": true, "net_moment_μB_per_formula_unit": 0.0, "formation_energy_with_spin_orbit_eV_per_atom": -1.025, "band_gap_with_spin_orbit_eV": 0.86, "dimensions_of_bonding": 3, "is_polar": false, "nearest_neighbours_Å": {"U–Se": 2.76, "Ge–Se": 2.81, "Na–Se": 2.98}, "neighbours": {"Na1": "6 Se (4 at 2.98 and 2 at 3.04 Å) [NaSe₆ octahedron, angles 84 to 96°]", "Na2": "6 Se (2 at 2.98, 2 at 3.00 and 2 at 3.02 Å) [NaSe₆ octahedron, angles 84 to 95°]", "U": "6 Se at 2.76 Å [USe₆ octahedron]", "Ge": "6 Se (2 at 2.81, 2 at 2.82 and 2 at 2.84 Å) [GeSe₆ octahedron, angles 84 to 94°]", "Se1": "1 U at 2.76 Å, 2 Ge at 2.81 Å and 3 Na (2 at 3.02 and 1 at 3.04 Å)", "Se2": "1 U at 2.76 Å, 2 Ge at 2.82 and 2.84 Å and 3 Na (2 at 2.98 and 1 at 3.00 Å)"}, "lowest_mixture_of_other_formulas": [{"formula": "Na2USe3", "space_group": "C2/m", "share_of_atoms": 0.5, "formation_energy_eV_per_atom": -1.532, "structure_is_by_analogy": true}, {"formula": "NaGeSe2", "space_group": "P-1", "share_of_atoms": 0.333, "formation_energy_eV_per_atom": -0.75, "structure_is_by_analogy": true}, {"formula": "GeSe", "space_group": "R-3m", "share_of_atoms": 0.167, "formation_energy_eV_per_atom": -0.242, "structure_is_from": "Alexandria"}], "energy_above_that_mixture_meV_per_atom": 40}, "notes_on_the_results": {"notes": ["The hull is built from a list of measured and predicted phases of these elements, in the same method. Most of those were relaxed by a learned potential and then loosely by DFT, which in a few left the potential's cell as it was. Where a further search of such a phase's structure and magnetic order ended lower and lowers the hull, that result counts.", "Through its 6 Se, each Na shares edges with 6 Na, 2 U and 4 Ge, and corners with 2 U and 4 Ge. Through its 6 Se, U shares edges with 6 Na and 6 Ge, and corners with 6 Na. Through its 6 Se, Ge shares edges with 6 Na, 3 U and 3 Ge, and corners with 6 Na.", "The GeSe in the mixture lies 29 meV per atom below a measured form, which is in space group Pnma (COD 1528768)."]}, "run_times": {"relaxation_and_ground_state": ["The learned potential PET-OMat, first guess at the structure, which DFT may not use (12 atoms): 7 s on 4 vCPUs (AMD EPYC).", "r²SCAN+rVV10 single point, 5 runs (12 atoms): from 13 s (36 k-points, light settings) to 27 s (36 k-points, spin-polarised) on 4 vCPUs (Intel Xeon), summing to 1.7 min.", "r²SCAN+rVV10 single point, 8 runs (spin-polarised): from 14 s (24 atoms, 18 k-points, light settings) to 61 s (24 atoms, 96 k-points) on 16 vCPUs, summing to 3.3 min.", "r²SCAN+rVV10 relaxation, 2 runs (12 atoms, spin-polarised): 88 s (36 k-points, 6 steps) and 97 s (4×4×4 k-mesh, 2 steps) on 16 vCPUs (Intel Xeon).", "r²SCAN+rVV10 single point with band energies, 4 runs (24 atoms, spin-polarised): from 23 s (24 k-points, bands at 12 k-points) to 2.8 min (96 k-points, bands at 144 k-points) on 16 vCPUs (Intel Xeon), summing to 6.7 min.", "r²SCAN+rVV10+SOC single point with band energies (24 atoms, 24 k-points, bands at 12 k-points): 2.9 min on 16 vCPUs (Intel Xeon).", "Together these used 4.4 vCPU-hours."]}}